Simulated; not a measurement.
{"material": "Ca₂In on AlGaN₂(000-1)", "family": "contacts to nitride semiconductors", "design": {"semiconductor": "AlGaN2", "face": "(000-1)", "contact": "Ca2In"}, "name": "Ca₂In on AlGaN₂(000-1)", "semiconductor": "AlGaN2", "semiconductor_face": "(000-1)", "contact": "Ca2In", "contact_structure": "relaxed from COD 7222694", "contact_space_group": "Pnma", "spin": "none, so any magnetic order is left out", "terminating_element": null, "segregated_element": null, "method": "Periodic cells of alternating semiconductor and contact, each with two interfaces and its own orientation of the contact, which takes the strain. The learned potential PET-MAD chose each cell's endings and arrangement. Our DFT code then relaxed all but the semiconductor's middle in r²SCAN (PAW, 480 eV). A barrier joins r²SCAN's Fermi level to the bulk's HSE06 band edges through the electrostatic potential in that middle, with spin–orbit coupling in the valence edge. It is the named face's, and the interface energy is the mean of that face's and the opposite one's. The interface energy is against the bulk semiconductor and the strained contact, whose strain energy is the learned potential's, at the chemical potentials given, which are in the middle of any range that is left free, and against the pure element for any added atoms. That with no reservoir has each cell at the potentials that favour it least, of those that the two crystals allow with the difference between the two mixed elements held as given. A relaxation has settled once its forces are under 0.12 eV/Å and the next step promises under 0.03 eV, or once they are under 0.35 eV/Å and two steps have gained under 0.03 eV.", "check_against_measurements": {"summary": "This method failed its comparison with measurements on such contacts. Against published electron barriers of 13 contacts on GaN and AlN, it was 1.16 eV off (root mean square), though studies of n-type and p-type layers differ by more than that among themselves. Within one study, the difference between two contacts was 1.00 eV off, which is worse than the 0.42 eV of predicting none. AlGaN₂, BN, most compounds and interface energies are unchecked. That comparison came before the search was made to favour stoichiometric faces, and a rerun of most of its cases was still worse than predicting none. The calculated gaps of GaN and AlN are 3.15 and 5.61 eV, against a measured 3.43 (Liu et al., MRS Proceedings) and 6.02 (Physical Review B 82, 075208, 2010). So these values are this method's, and aren't known to be a real contact's.", "properties": {}}, "notes": ["across this face the ordered alloy is a stack of pure planes, and each face is tried with only three of its four endings, so which parent compound's layer the contact meets, and a surplus of up to a plane, needn't be a preference", "on this polar face the barrier is rough, as the potential's slope in the semiconductor's middle is followed in a straight line to the face", "every interface is clean and at 0 K; the search lets the outer 3 to 4 Å of each crystal mix, which for a reactive metal can take up most or all of the contact, as that may be only 11 Å thick", "the search is short and can miss the lowest arrangement, and the barriers have no image lowering or band bending", "the k-mesh is shifted to leave out the zone's centre, so states at a band's very edge aren't sampled; a negative barrier means that the Fermi level lies in the band, and its size is rough", "VASP supplied the band edges' small steps from the k-mesh to the true extrema, and the spin–orbit shift", "the two mixed elements' chemical potentials differ as the energies of formation of AlN and GaN do, or as nearly as the contact allows", "in choosing the cells, any more or less N than a stoichiometric face has was priced at whichever end of the semiconductor's range of chemical potentials favours it least", "AlGaN₂ is an ordered crystal, which stands for the alloy with equal parts", "the search could add or remove outer atoms, so the element that meets the contact needn't be the one that usually ends this face"], "caution": "Some of these results are doubtful; see the notes after them.", "electron_barrier_eV": 2.08, "hole_barrier_eV": 2.1, "hse06_band_gap_eV": 4.18, "interface_energy_J_per_m2": 0.69, "interface_energy_with_no_reservoir_J_per_m2": 1.15, "values_are": "means over the cells", "cells_without_a_result": 0, "barrier_standard_error_eV": 0.19, "barrier_standard_error_is": "from the 0.27 eV by which such a contact's cells usually scatter", "chemical_potentials_against_the_elements_eV": {"Al": -2.6, "Ga": -0.65, "N": -0.65, "Ca": -0.35, "In": -0.7}, "cells": [{"contact_face": "(100)", "contact_strains_percent": [1.5, -4.9], "area_angstrom2": 51.4, "formula": "Al24Ca20Ga25In9N52", "electron_barrier_eV": 2.14, "hole_barrier_eV": 2.05, "interface_energy_J_per_m2": 0.68, "rough_electron_barrier_at_the_opposite_face_eV": 0.91, "k_mesh": [6, 4, 1], "largest_force_eV_per_angstrom": 0.057, "relaxation_settled": true, "thickest_mixed_layer_angstrom": 2.3, "contact_atoms": 29, "contact_atoms_over_3.6_angstrom_from_the_semiconductors": 14, "structure_from_the_learned_potential": {"lattice_angstrom": [[4.718, 2.724, 0.0], [-4.718, 8.172, 0.0], [-3.586, 2.287, 38.981]], "species": ["In", "In", "In", "Ga", "N", "Ca", "N", "Ca", "N", "Ca", "Ca", "Ga", "Ga", "N", "N", "N", "N", "N", "N", "Ga", "Ga", "Ga", "Ga", "Al", "Al", "Al", "Al", "Al", "Al", "N", "N", "N", "N", "N", "N", "Ga", "Ga", "Ga", "Ga", "Ga", "Ga", "N", "N", "N", "N", "N", "N", "Al", "Al", "Al", "Al", "Al", "Al", "N", "N", "N", "N", "N", "N", "Ga", "Ga", "Ga", "Ga", "Ga", "Ga", "N", "N", "N", "N", "N", "N", "Al", "Al", "Al", "Al", "Al", "Al", "N", "N", "N", "N", "N", "N", "Ga", "Ga", "Ga", "Ga", "Ga", "Ga", "N", "N", "N", "N", "N", "N", "Al", "Al", "Al", "Al", "Al", "Al", "N", "N", "N", "N", "N", "N", "Ca", "Ca", "Ca", "Ca", "N", "In", "In", "Ca", "Ca", "Ca", "Ca", "In", "In", "Ca", "Ca", "Ca", "Ca", "In", "In", "Ca", "Ca", "Ca", "Ca"], "cartesian_positions_angstrom": [[-0.474, 10.485, -13.704], [0.986, 8.026, -13.595], [1.007, 2.474, -13.614], [2.451, 5.685, -12.618], [0.17, 9.382, -11.847], [-2.019, 8.111, -11.376], [1.398, 1.396, -10.067], [4.109, 3.232, -10.766], [-1.262, 6.217, -10.092], [1.342, 7.904, -10.485], [0.195, 4.444, -10.552], [1.555, 1.002, -8.239], [-1.497, 6.361, -8.22], [-1.646, 8.157, -7.396], [4.702, 2.782, -7.383], [-1.582, 2.709, -7.135], [-3.113, 5.405, -7.455], [1.61, 2.695, -7.205], [0.003, 5.477, -7.264], [-0.024, 9.085, -7.59], [3.068, 3.696, -7.944], [1.635, 6.207, -8.079], [0.009, 3.617, -7.361], [1.606, 8.153, -5.452], [-1.622, 8.146, -5.45], [3.115, 5.432, -5.27], [-0.004, 5.508, -5.352], [0.008, 0.033, -5.415], [1.622, 2.685, -5.315], [-0.006, 9.07, -4.95], [-3.147, 9.057, -4.813], [1.566, 6.378, -4.801], [-1.592, 6.359, -4.836], [3.163, 3.618, -4.788], [0.015, 3.643, -4.85], [0.0, 9.08, -2.846], [-3.145, 9.08, -2.846], [1.573, 6.356, -2.846], [-1.573, 6.356, -2.846], [3.145, 3.632, -2.846], [0.0, 3.632, -2.846], [1.573, 8.172, -2.178], [-1.573, 8.172, -2.178], [3.145, 5.448, -2.178], [0.0, 5.448, -2.178], [0.0, 0.0, -2.178], [1.573, 2.724, -2.178], [1.573, 8.172, -0.286], [-1.573, 8.172, -0.286], [3.145, 5.448, -0.286], [0.0, 5.448, -0.286], [0.0, 0.0, -0.286], [1.573, 2.724, -0.286], [0.0, 9.08, 0.286], [-3.145, 9.08, 0.286], [1.573, 6.356, 0.286], [-1.573, 6.356, 0.286], [3.145, 3.632, 0.286], [0.0, 3.632, 0.286], [0.0, 9.08, 2.252], [-3.145, 9.08, 2.252], [1.573, 6.356, 2.252], [-1.573, 6.356, 2.252], [3.145, 3.632, 2.252], [0.0, 3.632, 2.252], [1.573, 8.172, 2.919], [-1.573, 8.172, 2.919], [3.145, 5.448, 2.919], [0.0, 5.448, 2.919], [0.0, 0.0, 2.919], [1.573, 2.724, 2.919], [1.574, 8.176, 4.81], [-1.569, 8.173, 4.816], [3.146, 5.449, 4.817], [-0.001, 5.45, 4.81], [0.005, -0.002, 4.81], [1.574, 2.723, 4.809], [0.003, 9.081, 5.401], [-3.143, 9.078, 5.395], [1.566, 6.364, 5.381], [-1.575, 6.358, 5.396], [3.149, 3.623, 5.379], [0.004, 3.634, 5.382], [3.149, 3.608, 7.332], [-3.136, 9.081, 7.355], [-1.572, 6.362, 7.358], [1.548, 6.371, 7.334], [0.001, 3.636, 7.341], [0.016, 9.09, 7.363], [3.122, 5.438, 7.924], [-0.009, 5.451, 8.018], [-3.139, 5.456, 8.049], [0.013, 0.006, 8.044], [1.572, 2.721, 8.011], [-1.555, 8.182, 8.034], [3.08, 5.422, 9.772], [-0.009, 5.391, 9.917], [0.03, 0.058, 9.933], [1.518, 2.756, 9.905], [1.624, 8.157, 9.943], [-1.532, 8.185, 9.909], [-0.084, 3.585, 10.431], [1.567, 6.335, 10.534], [0.034, 9.106, 10.664], [3.137, 3.648, 10.527], [-1.552, 6.39, 10.606], [-3.1, 9.087, 10.597], [-1.722, 10.124, 12.226], [-1.133, 2.888, 12.383], [-3.046, 7.204, 12.45], [0.059, 6.99, 12.341], [-1.491, 8.326, 13.783], [0.889, 4.363, 14.707], [-2.348, 4.619, 14.832], [-2.503, 9.716, 15.274], [-0.682, 7.17, 15.649], [-1.103, 2.115, 16.355], [-4.102, 7.403, 17.978], [-2.554, 4.756, 17.866], [-2.572, 10.209, 18.371], [0.57, 4.765, 18.238], [-1.078, 7.627, 19.769], [-0.811, 1.716, 20.01], [-2.507, 4.656, 21.066], [-4.048, 7.333, 21.494], [0.696, 4.559, 21.58], [-2.452, 10.014, 22.136], [-0.631, 6.846, 23.502], [-1.189, 2.366, 23.554], [-4.092, 7.475, 24.747]]}, "structure_relaxed_in_r2scan": {"lattice_angstrom": [[4.718, 2.724, 0.0], [-4.718, 8.172, 0.0], [-3.509, 2.214, 39.101]], "species": ["In", "In", "In", "Ga", "N", "Ca", "N", "Ca", "N", "Ca", "Ca", "Ga", "Ga", "N", "N", "N", "N", "N", "N", "Ga", "Ga", "Ga", "Ga", "Al", "Al", "Al", "Al", "Al", "Al", "N", "N", "N", "N", "N", "N", "Ga", "Ga", "Ga", "Ga", "Ga", "Ga", "N", "N", "N", "N", "N", "N", "Al", "Al", "Al", "Al", "Al", "Al", "N", "N", "N", "N", "N", "N", "Ga", "Ga", "Ga", "Ga", "Ga", "Ga", "N", "N", "N", "N", "N", "N", "Al", "Al", "Al", "Al", "Al", "Al", "N", "N", "N", "N", "N", "N", "Ga", "Ga", "Ga", "Ga", "Ga", "Ga", "N", "N", "N", "N", "N", "N", "Al", "Al", "Al", "Al", "Al", "Al", "N", "N", "N", "N", "N", "N", "Ca", "Ca", "Ca", "Ca", "N", "In", "In", "Ca", "Ca", "Ca", "Ca", "In", "In", "Ca", "Ca", "Ca", "Ca", "In", "In", "Ca", "Ca", "Ca", "Ca"], "cartesian_positions_angstrom": [[-0.526, 10.511, -13.751], [0.93, 8.078, -13.623], [0.905, 2.525, -13.781], [2.382, 5.862, -12.837], [0.146, 9.461, -11.843], [-2.028, 8.188, -11.39], [1.38, 1.359, -10.015], [4.113, 3.356, -10.857], [-1.29, 6.321, -10.067], [1.343, 8.004, -10.511], [0.17, 4.685, -10.72], [1.548, 0.998, -8.195], [-1.502, 6.382, -8.194], [-1.633, 8.17, -7.352], [4.721, 2.777, -7.317], [-1.587, 2.705, -7.173], [-3.119, 5.426, -7.428], [1.603, 2.701, -7.197], [-0.004, 5.46, -7.273], [-0.023, 9.101, -7.604], [3.079, 3.666, -8.031], [1.625, 6.212, -8.151], [0.004, 3.6, -7.474], [1.603, 8.151, -5.461], [-1.613, 8.153, -5.433], [3.118, 5.434, -5.314], [-0.001, 5.489, -5.377], [0.006, 0.033, -5.404], [1.611, 2.7, -5.331], [0.0, 9.071, -4.89], [-3.143, 9.068, -4.792], [1.566, 6.372, -4.798], [-1.586, 6.356, -4.824], [3.159, 3.626, -4.776], [0.008, 3.641, -4.82], [0.0, 9.08, -2.846], [-3.145, 9.08, -2.846], [1.573, 6.356, -2.846], [-1.573, 6.356, -2.846], [3.145, 3.632, -2.846], [0.0, 3.632, -2.846], [1.573, 8.172, -2.178], [-1.573, 8.172, -2.178], [3.145, 5.448, -2.178], [0.0, 5.448, -2.178], [0.0, 0.0, -2.178], [1.573, 2.724, -2.178], [1.573, 8.172, -0.286], [-1.573, 8.172, -0.286], [3.145, 5.448, -0.286], [0.0, 5.448, -0.286], [0.0, 0.0, -0.286], [1.573, 2.724, -0.286], [0.0, 9.08, 0.286], [-3.145, 9.08, 0.286], [1.573, 6.356, 0.286], [-1.573, 6.356, 0.286], [3.145, 3.632, 0.286], [0.0, 3.632, 0.286], [0.0, 9.08, 2.252], [-3.145, 9.08, 2.252], [1.573, 6.356, 2.252], [-1.573, 6.356, 2.252], [3.145, 3.632, 2.252], [0.0, 3.632, 2.252], [1.573, 8.172, 2.919], [-1.573, 8.172, 2.919], [3.145, 5.448, 2.919], [0.0, 5.448, 2.919], [0.0, 0.0, 2.919], [1.573, 2.724, 2.919], [1.572, 8.175, 4.815], [-1.571, 8.173, 4.82], [3.143, 5.448, 4.822], [-0.005, 5.449, 4.815], [0.002, -0.003, 4.815], [1.572, 2.72, 4.815], [0.002, 9.08, 5.396], [-3.144, 9.076, 5.39], [1.563, 6.363, 5.374], [-1.577, 6.359, 5.391], [3.148, 3.622, 5.374], [0.003, 3.633, 5.375], [3.146, 3.605, 7.337], [-3.138, 9.078, 7.361], [-1.574, 6.359, 7.362], [1.544, 6.37, 7.338], [-0.001, 3.633, 7.343], [0.014, 9.086, 7.368], [3.121, 5.436, 7.911], [-0.01, 5.447, 8.006], [-3.14, 5.454, 8.039], [0.011, 0.002, 8.03], [1.569, 2.719, 8.002], [-1.557, 8.179, 8.025], [3.077, 5.42, 9.766], [-0.014, 5.386, 9.92], [0.031, 0.052, 9.935], [1.512, 2.752, 9.91], [1.621, 8.155, 9.95], [-1.538, 8.177, 9.916], [-0.09, 3.58, 10.42], [1.564, 6.33, 10.517], [0.035, 9.101, 10.648], [3.135, 3.646, 10.51], [-1.553, 6.385, 10.591], [-3.102, 9.085, 10.576], [-1.712, 10.117, 12.213], [-1.154, 2.856, 12.38], [-3.065, 7.201, 12.502], [0.054, 6.983, 12.342], [-1.47, 8.318, 13.751], [0.908, 4.354, 14.647], [-2.314, 4.645, 14.817], [-2.482, 9.709, 15.226], [-0.651, 7.19, 15.641], [-1.078, 2.104, 16.369], [-4.091, 7.412, 17.967], [-2.56, 4.768, 17.809], [-2.591, 10.267, 18.311], [0.552, 4.801, 18.252], [-1.073, 7.65, 19.742], [-0.808, 1.736, 20.05], [-2.502, 4.676, 21.044], [-4.036, 7.368, 21.424], [0.717, 4.551, 21.537], [-2.441, 10.037, 22.173], [-0.602, 6.799, 23.495], [-1.185, 2.385, 23.596], [-4.058, 7.449, 24.648]]}}, {"contact_face": "(101)", "contact_strains_percent": [2.5, 1.5], "area_angstrom2": 68.5, "formula": "Al32Ca25Ga32In10N68", "electron_barrier_eV": 2.03, "hole_barrier_eV": 2.16, "interface_energy_J_per_m2": 0.71, "rough_electron_barrier_at_the_opposite_face_eV": 1.32, "k_mesh": [6, 2, 1], "largest_force_eV_per_angstrom": 0.116, "relaxation_settled": true, "thickest_mixed_layer_angstrom": 1.8, "contact_atoms": 35, "contact_atoms_over_3.6_angstrom_from_the_semiconductors": 19, "structure_from_the_learned_potential": {"lattice_angstrom": [[4.718, 2.724, 0.0], [-6.291, 10.896, 0.0], [-2.573, 2.683, 37.388]], "species": ["In", "Ca", "Ca", "N", "Ca", "N", "In", "N", "Ca", "N", "Ca", "Ca", "Ca", "Ga", "Ga", "Ga", "N", "N", "N", "N", "N", "N", "N", "N", "Ga", "Ga", "Ga", "Ga", "Ga", "Al", "Al", "Al", "Al", "Al", "Al", "Al", "Al", "N", "N", "N", "N", "N", "N", "N", "N", "Ga", "Ga", "Ga", "Ga", "Ga", "Ga", "Ga", "Ga", "N", "N", "N", "N", "N", "N", "N", "N", "Al", "Al", "Al", "Al", "Al", "Al", "Al", "Al", "N", "N", "N", "N", "N", "N", "N", "N", "Ga", "Ga", "Ga", "Ga", "Ga", "Ga", "Ga", "Ga", "N", "N", "N", "N", "N", "N", "N", "N", "Al", "Al", "Al", "Al", "Al", "Al", "Al", "Al", "N", "N", "N", "N", "N", "N", "N", "N", "Ga", "Ga", "Ga", "Ga", "Ga", "Ga", "Ga", "Ga", "N", "N", "N", "N", "N", "N", "N", "N", "Al", "Al", "Al", "Al", "Al", "Al", "Al", "Al", "N", "N", "N", "N", "N", "N", "N", "N", "Ca", "Ca", "Ca", "Ca", "In", "In", "Ca", "Ca", "Ca", "Ca", "In", "In", "Ca", "Ca", "Ca", "In", "Ca", "Ca", "In", "Ca", "Ca", "Ca", "In", "In", "Ca", "Ca"], "cartesian_positions_angstrom": [[-2.373, 7.157, -13.672], [0.759, 7.235, -13.835], [3.141, 2.875, -12.959], [-3.975, 6.439, -12.295], [-3.76, 8.539, -11.196], [-0.041, 3.77, -11.646], [1.681, 4.852, -11.039], [1.326, 6.627, -9.973], [-1.768, 5.153, -11.007], [3.063, 3.306, -10.206], [-0.288, 8.151, -10.515], [0.355, 1.803, -10.66], [-2.696, 11.928, -10.324], [-3.037, 9.125, -8.194], [1.514, 6.385, -8.096], [3.091, 3.56, -8.193], [-0.042, 5.491, -7.322], [1.568, 2.685, -7.346], [3.084, 5.392, -7.418], [1.625, 8.153, -7.26], [-4.613, 8.223, -7.228], [-3.15, 10.875, -7.239], [-1.614, 13.655, -7.305], [-1.577, 8.167, -7.251], [-0.03, 3.642, -7.575], [-1.632, 6.407, -8.225], [-4.714, 11.707, -8.174], [0.03, 9.086, -7.408], [-1.54, 11.797, -7.433], [0.058, 10.926, -5.295], [-3.175, 10.881, -5.352], [1.636, 8.136, -5.36], [-1.597, 8.148, -5.359], [3.097, 5.411, -5.435], [-0.011, 5.479, -5.407], [-0.015, 0.065, -5.382], [1.59, 2.702, -5.419], [-1.566, 11.822, -4.872], [-4.724, 11.808, -4.812], [0.018, 9.075, -4.864], [-3.121, 9.091, -4.774], [1.571, 6.336, -4.823], [-1.564, 6.356, -4.794], [3.125, 3.631, -4.824], [-0.022, 3.618, -4.912], [-1.573, 11.804, -2.846], [-4.718, 11.804, -2.846], [0.0, 9.08, -2.846], [-3.145, 9.08, -2.846], [1.573, 6.356, -2.846], [-1.573, 6.356, -2.846], [3.145, 3.632, -2.846], [0.0, 3.632, -2.846], [0.0, 10.896, -2.178], [-3.145, 10.896, -2.178], [1.573, 8.172, -2.178], [-1.573, 8.172, -2.178], [3.145, 5.448, -2.178], [0.0, 5.448, -2.178], [0.0, 0.0, -2.178], [1.573, 2.724, -2.178], [0.0, 10.896, -0.286], [-3.145, 10.896, -0.286], [1.573, 8.172, -0.286], [-1.573, 8.172, -0.286], [3.145, 5.448, -0.286], [0.0, 5.448, -0.286], [0.0, 0.0, -0.286], [1.573, 2.724, -0.286], [-1.573, 11.804, 0.286], [-4.718, 11.804, 0.286], [0.0, 9.08, 0.286], [-3.145, 9.08, 0.286], [1.573, 6.356, 0.286], [-1.573, 6.356, 0.286], [3.145, 3.632, 0.286], [0.0, 3.632, 0.286], [-1.573, 11.804, 2.252], [-4.718, 11.804, 2.252], [0.0, 9.08, 2.252], [-3.145, 9.08, 2.252], [1.573, 6.356, 2.252], [-1.573, 6.356, 2.252], [3.145, 3.632, 2.252], [0.0, 3.632, 2.252], [0.0, 10.896, 2.919], [-3.145, 10.896, 2.919], [1.573, 8.172, 2.919], [-1.573, 8.172, 2.919], [3.145, 5.448, 2.919], [0.0, 5.448, 2.919], [0.0, 0.0, 2.919], [1.573, 2.724, 2.919], [0.004, 10.895, 4.816], [-3.14, 10.893, 4.811], [1.573, 8.178, 4.814], [-1.57, 8.175, 4.818], [3.143, 5.449, 4.807], [-0.0, 5.454, 4.809], [0.0, -0.004, 4.807], [1.573, 2.723, 4.809], [-1.568, 11.799, 5.396], [-4.716, 11.794, 5.372], [0.0, 9.082, 5.41], [-3.144, 9.08, 5.404], [1.571, 6.364, 5.389], [-1.573, 6.36, 5.399], [3.148, 3.631, 5.378], [-0.004, 3.637, 5.37], [-0.016, 3.639, 7.316], [1.573, 6.374, 7.345], [1.571, 0.887, 7.32], [3.146, 3.626, 7.333], [-1.569, 6.361, 7.36], [0.001, 9.086, 7.378], [-1.559, 11.8, 7.358], [-3.143, 9.087, 7.369], [3.136, 5.448, 7.986], [1.552, 2.709, 7.932], [-1.578, 8.171, 8.045], [0.012, 5.449, 8.005], [-3.14, 10.912, 8.027], [-3.141, 5.462, 8.049], [-6.289, 10.89, 8.014], [-4.707, 8.175, 8.06], [3.131, 5.388, 9.868], [1.506, 2.688, 9.786], [-1.601, 8.153, 9.927], [0.063, 5.418, 9.882], [-3.146, 10.97, 9.907], [-3.118, 5.497, 9.941], [-4.662, 8.179, 9.956], [-6.336, 10.918, 9.905], [-0.011, 3.601, 10.498], [-3.135, 9.16, 10.595], [-1.499, 6.322, 10.588], [3.073, 3.592, 10.422], [1.548, 0.924, 10.558], [1.597, 6.39, 10.577], [-0.034, 9.063, 10.604], [-1.531, 11.816, 10.619], [-1.619, 10.017, 12.263], [0.007, 7.214, 12.28], [2.137, 2.96, 12.416], [-1.43, 4.213, 12.236], [-3.294, 7.447, 14.056], [1.225, 5.04, 14.742], [-4.917, 10.241, 12.346], [-1.887, 4.982, 15.694], [-0.882, 8.708, 15.67], [-0.153, 1.905, 15.455], [-2.894, 12.161, 14.989], [-3.114, 7.127, 17.59], [0.728, 5.878, 17.906], [-4.625, 9.699, 16.46], [2.687, 2.516, 18.096], [-0.68, 2.887, 18.64], [-1.177, 9.205, 19.092], [-2.146, 5.378, 20.13], [-2.579, 11.771, 20.801], [0.416, 1.016, 21.077], [1.58, 4.591, 21.193], [-4.021, 8.682, 20.903], [-0.293, 7.486, 21.718], [-0.837, 2.635, 23.931], [2.704, 1.97, 23.79], [-2.779, 6.238, 23.559]]}, "structure_relaxed_in_r2scan": {"lattice_angstrom": [[4.718, 2.724, 0.0], [-6.291, 10.896, 0.0], [-2.376, 2.616, 37.222]], "species": ["In", "Ca", "Ca", "N", "Ca", "N", "In", "N", "Ca", "N", "Ca", "Ca", "Ca", "Ga", "Ga", "Ga", "N", "N", "N", "N", "N", "N", "N", "N", "Ga", "Ga", "Ga", "Ga", "Ga", "Al", "Al", "Al", "Al", "Al", "Al", "Al", "Al", "N", "N", "N", "N", "N", "N", "N", "N", "Ga", "Ga", "Ga", "Ga", "Ga", "Ga", "Ga", "Ga", "N", "N", "N", "N", "N", "N", "N", "N", "Al", "Al", "Al", "Al", "Al", "Al", "Al", "Al", "N", "N", "N", "N", "N", "N", "N", "N", "Ga", "Ga", "Ga", "Ga", "Ga", "Ga", "Ga", "Ga", "N", "N", "N", "N", "N", "N", "N", "N", "Al", "Al", "Al", "Al", "Al", "Al", "Al", "Al", "N", "N", "N", "N", "N", "N", "N", "N", "Ga", "Ga", "Ga", "Ga", "Ga", "Ga", "Ga", "Ga", "N", "N", "N", "N", "N", "N", "N", "N", "Al", "Al", "Al", "Al", "Al", "Al", "Al", "Al", "N", "N", "N", "N", "N", "N", "N", "N", "Ca", "Ca", "Ca", "Ca", "In", "In", "Ca", "Ca", "Ca", "Ca", "In", "In", "Ca", "Ca", "Ca", "In", "Ca", "Ca", "In", "Ca", "Ca", "Ca", "In", "In", "Ca", "Ca"], "cartesian_positions_angstrom": [[-2.749, 7.34, -13.571], [0.476, 7.378, -13.653], [3.038, 3.004, -12.809], [-4.313, 6.569, -12.116], [-4.171, 8.65, -10.958], [-0.243, 3.815, -11.499], [1.45, 4.888, -10.866], [1.177, 6.717, -9.91], [-1.995, 5.244, -10.987], [2.912, 3.354, -10.208], [-0.562, 8.232, -10.309], [0.218, 1.864, -10.495], [-2.947, 11.902, -10.391], [-3.015, 9.147, -8.178], [1.493, 6.405, -8.054], [3.09, 3.516, -8.154], [-0.036, 5.478, -7.282], [1.549, 2.684, -7.325], [3.073, 5.386, -7.415], [1.641, 8.138, -7.195], [-4.574, 8.246, -7.202], [-3.074, 10.905, -7.275], [-1.621, 13.605, -7.318], [-1.524, 8.178, -7.266], [-0.041, 3.64, -7.559], [-1.637, 6.384, -8.173], [-4.709, 11.665, -8.092], [0.075, 9.127, -7.355], [-1.433, 11.752, -8.002], [0.035, 10.974, -5.322], [-3.117, 10.908, -5.414], [1.635, 8.138, -5.326], [-1.596, 8.164, -5.372], [3.1, 5.391, -5.43], [-0.01, 5.473, -5.388], [-0.006, -0.0, -5.43], [1.59, 2.68, -5.408], [-1.56, 11.822, -4.796], [-4.716, 11.786, -4.819], [0.024, 9.089, -4.844], [-3.111, 9.106, -4.775], [1.577, 6.328, -4.801], [-1.557, 6.365, -4.778], [3.133, 3.614, -4.822], [-0.024, 3.611, -4.882], [-1.573, 11.804, -2.846], [-4.718, 11.804, -2.846], [0.0, 9.08, -2.846], [-3.145, 9.08, -2.846], [1.573, 6.356, -2.846], [-1.573, 6.356, -2.846], [3.145, 3.632, -2.846], [0.0, 3.632, -2.846], [0.0, 10.896, -2.178], [-3.145, 10.896, -2.178], [1.573, 8.172, -2.178], [-1.573, 8.172, -2.178], [3.145, 5.448, -2.178], [0.0, 5.448, -2.178], [0.0, 0.0, -2.178], [1.573, 2.724, -2.178], [0.0, 10.896, -0.286], [-3.145, 10.896, -0.286], [1.573, 8.172, -0.286], [-1.573, 8.172, -0.286], [3.145, 5.448, -0.286], [0.0, 5.448, -0.286], [0.0, 0.0, -0.286], [1.573, 2.724, -0.286], [-1.573, 11.804, 0.286], [-4.718, 11.804, 0.286], [0.0, 9.08, 0.286], [-3.145, 9.08, 0.286], [1.573, 6.356, 0.286], [-1.573, 6.356, 0.286], [3.145, 3.632, 0.286], [0.0, 3.632, 0.286], [-1.573, 11.804, 2.252], [-4.718, 11.804, 2.252], [0.0, 9.08, 2.252], [-3.145, 9.08, 2.252], [1.573, 6.356, 2.252], [-1.573, 6.356, 2.252], [3.145, 3.632, 2.252], [0.0, 3.632, 2.252], [0.0, 10.896, 2.919], [-3.145, 10.896, 2.919], [1.573, 8.172, 2.919], [-1.573, 8.172, 2.919], [3.145, 5.448, 2.919], [0.0, 5.448, 2.919], [0.0, 0.0, 2.919], [1.573, 2.724, 2.919], [0.003, 10.895, 4.82], [-3.141, 10.892, 4.814], [1.572, 8.178, 4.818], [-1.572, 8.175, 4.822], [3.142, 5.449, 4.81], [-0.002, 5.454, 4.813], [-0.0, -0.005, 4.81], [1.572, 2.723, 4.813], [-1.568, 11.799, 5.392], [-4.716, 11.795, 5.368], [-0.0, 9.082, 5.405], [-3.145, 9.08, 5.4], [1.571, 6.364, 5.383], [-1.574, 6.36, 5.395], [3.148, 3.632, 5.372], [-0.005, 3.637, 5.364], [-0.018, 3.639, 7.317], [1.574, 6.375, 7.347], [1.571, 0.886, 7.322], [3.146, 3.627, 7.335], [-1.569, 6.361, 7.363], [0.0, 9.086, 7.38], [-1.558, 11.799, 7.36], [-3.144, 9.087, 7.372], [3.137, 5.449, 7.981], [1.552, 2.709, 7.92], [-1.578, 8.172, 8.035], [0.014, 5.449, 7.996], [-3.14, 10.912, 8.017], [-3.141, 5.462, 8.039], [-6.29, 10.89, 8.001], [-4.706, 8.174, 8.053], [3.133, 5.389, 9.875], [1.506, 2.687, 9.778], [-1.6, 8.158, 9.93], [0.062, 5.418, 9.884], [-3.149, 10.967, 9.912], [-3.118, 5.495, 9.944], [-4.667, 8.18, 9.963], [-6.339, 10.915, 9.903], [-0.006, 3.601, 10.494], [-3.135, 9.161, 10.58], [-1.497, 6.323, 10.568], [3.071, 3.59, 10.406], [1.543, 0.925, 10.54], [1.599, 6.39, 10.572], [-0.033, 9.062, 10.594], [-1.532, 11.816, 10.605], [-1.63, 10.026, 12.286], [0.004, 7.214, 12.277], [2.087, 2.974, 12.397], [-1.436, 4.229, 12.245], [-3.266, 7.373, 13.944], [1.197, 5.007, 14.739], [-4.936, 10.258, 12.354], [-1.903, 4.949, 15.683], [-0.84, 8.595, 15.619], [-0.158, 1.846, 15.432], [-2.974, 12.217, 14.913], [-3.117, 7.086, 17.618], [0.714, 5.855, 17.909], [-4.597, 9.589, 16.186], [2.689, 2.474, 18.068], [-0.718, 2.904, 18.608], [-1.23, 9.254, 19.052], [-2.156, 5.353, 20.185], [-2.609, 11.773, 20.836], [0.386, 0.993, 20.965], [1.519, 4.51, 21.171], [-4.041, 8.612, 20.934], [-0.348, 7.612, 21.77], [-0.776, 2.695, 23.731], [2.654, 2.027, 23.726], [-2.737, 6.252, 23.548]]}}], "notes_on_the_results": {"notes": ["in cell 1 one or more of the contact's atoms have at least four N neighbours, as in their nitride, which the mixed layer's thickness can miss; the barrier is that of this reacted interface", "in all of its cells the two crystals have mixed, so the interface isn't abrupt: the barrier there is that of the mixed layer found, and not of the contact's own crystal and face, and the interface energy includes the heat of that reaction, as far as this thin cell and short search let it go", "the search could add or remove atoms at the chemical potentials given, as if from a reservoir, and the interface energy includes what that gained; had the two crystals been their only source, with pure elements left over or the alloy's proportions shifted, the same cells would give 1.15 J/m², or less if those elements reacted in turn"]}, "run_times": ["structure search with the learned potential PET-MAD, 2 runs (130 to 167 atoms): 607 to 901 s each on 16 vCPUs (AMD EPYC).", "r²SCAN relaxation in our DFT code, 2 runs (130 to 167 atoms): 336 to 676 s each on 16 vCPUs (AMD EPYC).", "r²SCAN single point in our DFT code (130 atoms): 816 s on 16 vCPUs (Intel Xeon).", "r²SCAN single point in our DFT code (167 atoms): 133 s on 16 vCPUs (AMD EPYC)."]}